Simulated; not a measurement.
{"material": "amorphous SiO₂/largely crystalline HfO₂ with an oxide layer of 50% Ca and 50% Pb", "family": "dipole layers between amorphous silica and largely crystalline hafnia", "design": {"dopant": "Ca", "codopant": "Pb", "share": 50}, "added_cations_1e14_per_cm2": {"Ca": 3.63, "Pb": 3.63}, "method": "Learned potentials made this structure. NEP89 quenched the two films, and PET-MAD relaxed them, and then, with every mass set to 25 u, melted the middle of the stack at 5000 K, held it at 3200 K for 4.5 ps, cooled it to 1400 K in 9 ps and then to 100 K, and relaxed it. r²SCAN at 500 eV (PAW, Γ point, dipole correction) then relaxed it for up to 12 steps, towards 0.12 eV/Å. Atoms tagged 0 stayed where the potentials put them, and those tagged 2 moved as one body. The undoped stacks' and crystalline oxides' values were calculated beforehand in the DFT code, with the same PAW files. A threshold shift is the vacuum step of a blank, which is the same stack with a layer of HfO₂, less this stack's.", "check_against_measurements": "This method missed its check: for six elements, differences between mean shifts were 0.32 V off, where 0.25 was allowed and predicting no change gives 0.44. That supports a large change's direction, and not its size. The other quantities are unchecked. No measured shift was compared for Ca. No measured shift was compared for Pb.", "limits": "There is no silicon channel, gate metal or fixed charge, and the layer was put at the interface by hand. The potentials have no explicit long-range electrostatics. PET-MAD's energies favour large dipoles more than r²SCAN's do, so it probably exaggerates differences between layers. The slab's free faces can set its gap. The melt's height is fixed by an assumed volume for each oxide, which the added thickness mostly repeats.", "note": "This is one small glass. Its step scatters from glass to glass by 0.6 to 1.2 V, depending on the layer, so only the mean of many is a prediction. A state's shares are as the DFT code divides it among the atoms, and another division would give other shares.", "zero_of_the_shifts": "The blank only adds HfO₂ to HfO₂, which should shift nothing, yet its vacuum step lies 0.26 ± 0.05 V from that of the stack with no layer, for an unknown cause. So the zero of these shifts is unsure by about that much, and those from the blank were mostly more negative than the measured ones.", "threshold_shift_of_all_cells_V": {"mean": -0.841, "standard_error": 0.073, "cells": 128, "mean_from_the_stack_with_no_layer": -0.576}, "r2SCAN": {"vacuum_step_hafnia_less_silica_eV": -1.05, "slab_gap_eV": 3.543, "highest_filled_state_shares": {"O": 0.72, "Si": 0.0, "Hf": 0.02, "Ca": 0.01, "Pb": 0.24}, "lowest_empty_state_shares": {"O": 0.41, "Si": 0.01, "Hf": 0.07, "Ca": 0.01, "Pb": 0.5}, "threshold_shift_V": -0.543, "largest_force_left_eV_per_angstrom": 1.321, "dopants": {"Ca": {"effective_coordination_number": 4.97, "oxygen_bond_angstrom": 2.387, "share_of_its_oxygens_on_Si": 0.44, "share_of_its_oxygens_on_Hf": 0.56}, "Pb": {"effective_coordination_number": 3.23, "oxygen_bond_angstrom": 2.344, "share_of_its_oxygens_on_Si": 0.27, "share_of_its_oxygens_on_Hf": 0.64}}, "Si_O_Si_bridges": 44, "oxygens_on_one_Si": 8, "O_O_bonds": 0}, "structure_from_the_learned_potentials": {"cell_angstrom": [10.5, 10.5, 29.0], "elements": "O O O Si O Si O Si O O O Si Si O Si O Si O O Si O O O Si Si O O O Si Si O Si O Si O Si O Si O Si O O Si O Si O O O O Si O O O O O O O O O O Si O Si O Si O O O O O Si O O O O O Hf O Hf Hf Hf Hf O O O O Hf O O Hf O O Hf O O Hf O O Hf O O O Hf O O O O Hf O Hf Hf O O O Hf O Hf O Hf O Hf O O Hf O O O O O O O O O O Hf Hf O Hf O Hf O O Hf O Ca O O Ca O Pb Pb O Pb O O O O Pb Ca Ca", "tags": "0001011001011100000101101101110001101010100110110100101011000011010100011111211122112121222222122211211121212212221112121112222121121121221221121111111111111111", "positions_angstrom": [[5.747, 2.725, 7.752], [1.735, 3.892, 5.783], [0.318, 4.396, 7.93], [6.211, 3.141, 9.259], [6.294, 5.914, 7.612], [4.783, 4.281, 11.598], [1.438, 3.806, 10.08], [0.259, 4.372, 6.302], [9.318, 0.576, 5.522], [5.907, 9.389, 14.488], [5.131, 6.697, 5.516], [9.768, 9.701, 10.94], [0.57, 4.99, 9.395], [1.971, 2.196, 12.218], [8.843, 1.992, 6.182], [10.344, 5.91, 5.899], [7.461, 5.685, 8.714], [9.013, 8.357, 6.161], [1.593, 8.544, 7.886], [6.922, 8.164, 10.633], [6.5, 4.325, 5.561], [5.76, 8.924, 9.752], [10.205, 9.956, 12.471], [5.953, 2.95, 6.163], [1.57, 8.017, 9.403], [6.325, 8.208, 12.155], [3.918, 0.04, 8.748], [9.767, 5.21, 10.367], [9.729, 5.201, 12.006], [4.296, 8.955, 9.087], [9.634, 3.344, 5.692], [9.035, 6.769, 6.363], [1.346, 0.962, 8.554], [1.79, 3.649, 11.65], [5.241, 2.882, 12.321], [6.416, 5.857, 5.982], [0.468, 8.743, 10.315], [2.049, 9.017, 6.403], [6.608, 1.948, 10.301], [10.226, 0.905, 8.585], [7.161, 6.664, 10.004], [4.352, 7.884, 7.855], [3.193, 3.701, 6.511], [1.382, 6.406, 9.407], [5.406, 9.363, 12.982], [0.735, 9.336, 5.546], [3.058, 8.376, 10.032], [5.405, 5.601, 12.211], [9.304, 1.963, 7.751], [6.303, 1.71, 11.902], [8.743, 6.346, 7.936], [9.842, 10.011, 7.858], [0.685, 4.576, 12.47], [4.4, 3.028, 5.598], [8.322, 8.999, 10.652], [3.531, 5.275, 6.992], [5.055, 4.029, 9.999], [3.173, 4.533, 11.868], [7.236, 1.981, 5.847], [2.794, 10.474, 6.51], [9.833, 9.723, 6.258], [7.792, 6.409, 5.408], [8.062, 3.225, 13.731], [7.616, 1.856, 12.903], [3.943, 6.858, 6.618], [9.798, 0.652, 10.133], [7.516, 4.09, 9.031], [9.502, 6.656, 12.647], [2.828, 7.73, 5.805], [3.059, 2.506, 7.633], [2.815, 0.906, 7.863], [5.674, 0.272, 12.153], [1.678, 0.154, 18.886], [6.311, 2.722, 19.588], [3.285, 9.887, 16.968], [7.482, 8.479, 17.799], [0.461, 5.499, 23.162], [8.948, 5.803, 19.33], [9.974, 3.944, 16.32], [0.198, 1.468, 19.455], [2.212, 8.164, 22.057], [7.46, 5.5, 23.162], [3.692, 4.937, 18.426], [4.174, 6.17, 14.744], [7.462, 6.752, 21.578], [8.99, 0.294, 19.027], [9.21, 8.163, 22.06], [0.427, 2.475, 17.689], [7.459, 4.028, 21.774], [5.708, 2.912, 22.064], [0.46, 9.279, 21.774], [9.209, 4.352, 23.589], [7.462, 0.248, 23.168], [7.458, 1.502, 21.586], [9.596, 5.711, 15.566], [0.46, 0.247, 23.168], [5.715, 9.601, 23.589], [2.21, 4.35, 23.591], [2.159, 3.723, 18.155], [1.465, 4.203, 15.989], [7.463, 9.281, 21.77], [6.828, 0.98, 17.3], [7.506, 7.305, 19.412], [9.302, 2.797, 14.741], [5.705, 1.544, 23.54], [4.215, 7.775, 18.02], [2.209, 6.792, 23.529], [0.342, 6.857, 19.371], [5.71, 6.795, 23.532], [3.959, 5.5, 23.16], [7.813, 4.147, 19.296], [3.957, 4.027, 21.772], [9.208, 9.599, 23.592], [9.212, 1.542, 23.54], [10.01, 7.286, 14.483], [6.287, 5.607, 19.168], [3.402, 9.478, 18.929], [2.208, 1.54, 23.542], [1.835, 0.734, 16.73], [5.708, 4.354, 23.586], [6.91, 0.842, 19.273], [1.724, 0.97, 14.744], [5.157, 10.399, 19.177], [2.208, 2.91, 22.066], [0.46, 6.752, 21.576], [3.961, 6.752, 21.576], [2.213, 9.598, 23.587], [5.714, 7.974, 20.053], [9.213, 6.793, 23.534], [8.195, 3.757, 17.414], [2.3, 7.846, 19.879], [0.46, 1.5, 21.584], [0.842, 5.24, 18.383], [6.856, 3.819, 14.606], [9.208, 2.912, 22.065], [4.39, 6.442, 19.456], [3.957, 1.501, 21.584], [5.713, 8.164, 22.057], [9.266, 8.185, 19.965], [3.962, 0.247, 23.167], [3.965, 9.28, 21.773], [9.227, 2.878, 19.99], [9.344, 9.3, 17.453], [0.46, 4.027, 21.774], [2.061, 10.498, 12.689], [3.101, 2.301, 16.962], [0.247, 7.99, 17.748], [3.202, 6.853, 12.85], [9.127, 8.807, 15.4], [2.864, 3.018, 14.648], [2.619, 6.703, 16.216], [10.384, 0.223, 16.576], [6.308, 6.189, 14.168], [1.891, 2.801, 19.895], [1.427, 7.471, 14.299], [8.547, 4.24, 12.556], [3.828, 9.035, 12.809], [6.018, 2.994, 16.71], [5.668, 9.476, 16.649], [9.636, 0.42, 14.448]]}, "structure_after_r2SCAN": {"cell_angstrom": [10.5, 10.5, 29.0], "elements": "O O O Si O Si O Si O O O Si Si O Si O Si O O Si O O O Si Si O O O Si Si O Si O Si O Si O Si O Si O O Si O Si O O O O Si O O O O O O O O O O Si O Si O Si O O O O O Si O O O O O Hf O Hf Hf Hf Hf O O O O Hf O O Hf O O Hf O O Hf O O Hf O O O Hf O O O O Hf O Hf Hf O O O Hf O Hf O Hf O Hf O O Hf O O O O O O O O O O Hf Hf O Hf O Hf O O Hf O Ca O O Ca O Pb Pb O Pb O O O O Pb Ca Ca", "tags": "0001011001011100000101101101110001101010100110110100101011000011010100011111211122112121222222122211211121212212221112121112222121121121221221121111111111111111", "positions_angstrom": [[5.747, 2.725, 7.752], [1.735, 3.892, 5.783], [0.318, 4.396, 7.93], [6.225, 3.135, 9.234], [6.294, 5.914, 7.612], [4.826, 4.179, 11.578], [1.599, 3.8, 10.03], [0.259, 4.372, 6.302], [9.318, 0.576, 5.522], [6.385, 9.73, 14.238], [5.131, 6.697, 5.516], [9.727, 9.688, 10.902], [0.647, 4.945, 9.395], [2.119, 1.995, 12.038], [8.843, 1.992, 6.182], [10.344, 5.91, 5.899], [7.461, 5.685, 8.714], [9.013, 8.357, 6.161], [1.593, 8.544, 7.886], [6.932, 8.138, 10.571], [6.5, 4.325, 5.561], [5.779, 8.888, 9.687], [10.048, 9.866, 12.454], [5.953, 2.95, 6.163], [1.581, 8.015, 9.405], [6.355, 8.157, 12.09], [3.918, 0.04, 8.748], [9.828, 5.055, 10.342], [9.794, 4.932, 11.968], [4.3, 8.959, 9.076], [9.634, 3.344, 5.692], [9.035, 6.769, 6.363], [1.346, 0.962, 8.554], [1.891, 3.495, 11.601], [5.338, 2.781, 12.233], [6.416, 5.857, 5.982], [0.518, 8.797, 10.327], [2.049, 9.017, 6.403], [6.674, 1.897, 10.171], [10.226, 0.905, 8.585], [7.164, 6.624, 10.008], [4.352, 7.884, 7.855], [3.193, 3.701, 6.511], [1.373, 6.411, 9.41], [5.522, 9.399, 12.882], [0.735, 9.336, 5.546], [3.068, 8.386, 10.038], [5.471, 5.489, 12.184], [9.304, 1.963, 7.751], [6.334, 1.592, 11.74], [8.743, 6.346, 7.936], [9.842, 10.011, 7.858], [0.724, 4.292, 12.429], [4.4, 3.028, 5.598], [8.323, 8.966, 10.521], [3.531, 5.275, 6.992], [5.043, 3.976, 9.97], [3.239, 4.397, 11.942], [7.236, 1.981, 5.847], [2.794, 10.474, 6.51], [9.833, 9.723, 6.258], [7.792, 6.409, 5.408], [8.181, 2.879, 13.611], [7.624, 1.574, 12.745], [3.943, 6.858, 6.618], [9.792, 0.653, 10.127], [7.516, 4.09, 9.031], [9.574, 6.374, 12.637], [2.828, 7.73, 5.805], [3.059, 2.506, 7.633], [2.815, 0.906, 7.863], [5.598, 0.181, 11.821], [1.76, -0.633, 18.594], [6.416, 1.945, 19.234], [3.283, 9.061, 16.622], [7.55, 7.798, 17.527], [0.584, 4.713, 22.796], [9.049, 5.041, 19.04], [10.192, 3.377, 16.144], [0.339, 0.734, 19.115], [2.335, 7.377, 21.692], [7.583, 4.714, 22.796], [3.717, 4.281, 18.096], [4.736, 6.662, 14.77], [7.585, 5.966, 21.213], [9.129, -0.452, 18.755], [9.333, 7.377, 21.694], [0.594, 1.659, 17.323], [7.582, 3.242, 21.408], [5.83, 2.126, 21.698], [0.583, 8.492, 21.409], [9.332, 3.566, 23.224], [7.585, -0.539, 22.802], [7.581, 0.715, 21.221], [9.829, 5.1, 15.313], [0.584, -0.54, 22.803], [5.838, 8.814, 23.224], [2.333, 3.563, 23.226], [2.317, 2.942, 17.786], [1.674, 3.408, 15.672], [7.586, 8.494, 21.405], [7.126, 0.229, 16.938], [7.603, 6.544, 19.062], [9.361, 2.284, 14.556], [5.828, 0.758, 23.175], [4.367, 7.08, 17.7], [2.332, 6.006, 23.164], [0.426, 6.031, 18.958], [5.833, 6.008, 23.166], [4.082, 4.713, 22.794], [7.903, 3.393, 18.996], [4.08, 3.24, 21.406], [9.331, 8.812, 23.227], [9.335, 0.756, 23.175], [10.238, 6.812, 14.46], [6.38, 4.868, 18.79], [3.496, 8.762, 18.586], [2.331, 0.753, 23.177], [1.895, 0.016, 16.37], [5.831, 3.568, 23.22], [7.04, 0.075, 18.894], [1.993, 0.484, 14.471], [5.268, 9.675, 18.724], [2.331, 2.123, 21.701], [0.583, 5.965, 21.211], [4.084, 5.966, 21.211], [2.336, 8.811, 23.222], [5.839, 7.236, 19.705], [9.336, 6.006, 23.168], [8.318, 3.047, 17.13], [2.427, 7.044, 19.49], [0.583, 0.713, 21.219], [0.766, 4.359, 17.92], [6.996, 3.523, 14.487], [9.331, 2.125, 21.7], [4.489, 5.732, 19.121], [4.08, 0.714, 21.219], [5.836, 7.377, 21.692], [9.417, 7.422, 19.554], [4.085, -0.54, 22.802], [4.088, 8.493, 21.408], [9.344, 2.127, 19.634], [9.44, 8.582, 17.249], [0.583, 3.24, 21.409], [1.969, 10.222, 12.433], [3.279, 1.488, 16.775], [0.29, 7.122, 17.291], [3.53, 6.833, 12.854], [8.995, 8.137, 15.222], [3.164, 2.352, 14.412], [2.882, 6.253, 16.003], [10.485, -0.591, 16.215], [6.715, 5.939, 13.994], [2.016, 2.058, 19.549], [1.633, 7.168, 14.147], [8.619, 3.933, 12.444], [3.957, 9.015, 12.918], [6.203, 2.263, 16.384], [5.724, 8.738, 16.253], [8.94, -0.199, 14.377]]}, "run_times": ["melt and quench of 2 cells with the learned potential PET-MAD, 64 runs (160 atoms): 2,418 to 5,605 s each on 4 vCPUs (AMD EPYC, Intel Xeon).", "r²SCAN relaxation, 128 runs (160 atoms): 101 to 1,026 s each on 16 vCPUs (AMD EPYC, Intel Xeon).", "HSE06 single point, 4 runs (160 atoms): 413 to 654 s each on 16 vCPUs (AMD EPYC)."]}